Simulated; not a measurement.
{"film": "amorphous In–Ga–Zn oxide (In:Ga:Zn = 4:2:3)", "defect": "an oxygen vacancy", "method": "Plane-wave PAW DFT in VASP 6.6.1, with the potentials In_d, Ga_d_GW, Zn, O and H, at 450 eV, in a periodic amorphous cell of about 72 metal atoms, made self-consistent at the one k-point (¼, ¼, ¼). Each run begins with a rough one in PBEsol, which in a charged cell gives a BRMIX warning, as it starts from neutral atoms. Every run is a single point at a structure that r²SCAN relaxed in our DFT code, in a cell that a learned potential had quenched. A defect's structure is a minimum from a search about one site. It needn't be the lowest there, nor its charge the stable one. The cell has one defect for about 100 O, and a uniform background cancels any charge. Its O are matched to the perfect film's by the least movement, which also names any vacant site, and a distance from the defect is from the nearest of that site and its H. r²SCAN and LAK are meta-GGAs, and HSE06 is a screened hybrid. A quadrupole coupling, as NMR sees it, is C_Q = eQV_zz/h, where V_zz is the largest principal value in size of the electric field gradient at the nucleus, with the atoms at rest and no spin. η is that tensor's asymmetry, from 0 to 1, and near 1 the sign of C_Q means little. Q is 2.85783 for ²H, −25.58 for ¹⁷O, 772 for ¹¹⁵In, 107 for ⁷¹Ga and 122 for ⁶⁷Zn, in mb (Pyykkö, Mol. Phys. 116, 1328, 2018), the last good to 8%. The cores are frozen, so their polarisation is left out. The atoms described are any H, any hydroxyl's O, the nearest metal to any H on metal and, where electrons are trapped, the nearby metal or pair of metals whose spheres gain most s electrons in r²SCAN. Beside an H, those must also match the metals that hold the electrons in our DFT code. If that leaves no O or no metal, the most changed one is added, which is that within 4 Å whose 1s level the defect moves most, up or down. In, Ga and Zn count as bonded to O within 2.65, 2.35 and 2.5 Å, and to H within 2.45, 2.2 and 2.25, and H to O within 1.3.", "film's_making": "The film is modelled by 6 cubic, periodic and stoichiometric cells of 168 atoms, with no surface and no hydrogen of their own. A learned potential cooled each from a melt, at 10 K/ps from 1,900 to 700 K, at no pressure. 2 more of this film's cells were dropped for beginning to crystallise. r²SCAN relaxed the cells to zero pressure, though a cube keeps a shear stress of about 1 GPa, and aged them: it put a vacancy (neutral, and +2) or a proton at each O, or a hydride beside each metal atom, relaxed, undid that and relaxed again, and kept any form that was over 0.04 eV lower with no O–O or metal–metal bond. A wider search can still find lower ones. A sputtered or ALD film isn't made so, and its structure may differ.", "known_errors": "Against PySCF's r²SCAN with all electrons in 11 small molecules, the gradients at In, Ga and Zn were on average 10 to 12% too small with the usual potentials, and 2 to 4% with semicore ones, which free the next s and p shells. With either they were about 4% too small at O, and 3% too large at H. In four cells of amorphous InGaZnO₄, semicore potentials raised In's by 10%, Ga's by 9% and Zn's by 4%. No value here is corrected for that. In five defects' cells with the usual potentials, a cutoff of 600 eV or four k-points moved an element's in r²SCAN by under 1% on average. No larger cell was tried, and no second code has repeated a film.", "lab_check": "Against seven measured couplings of Zn, Ga and O in crystalline oxides and hydroxides, r²SCAN's median miss was 20%, which misses our bar of 15%, LAK's 20% and HSE06's 18%. r²SCAN's were 20 to 26% too small at three Ga, 43% at the one Zn, and up to 17% too large at three O. With semicore potentials, which we tried afterwards, its median miss was 18%. We found none at In or H, or in a film.", "series": "Quadrupole couplings: oxygen vacancies in amorphous In–Ga–Zn oxide (In:Ga:Zn = 4:2:3)", "cell": {"name": "cell 2, site 78", "atoms_with_no_defect": "In32 Ga16 Zn24 O96", "side_Å": 12.93, "film's_density_g/cm³": 6.04}, "charge": "+2", "metals_about_the_vacant_site_in_the_perfect_film": "In2GaZn", "atoms_within_4_Å_of_the_defect_or_described_below,_by_their_numbers_in_this_cell,_xyz_in_Å": "the vacant site: 0.00 0.00 0.00; Zn 67: -1.00 -0.02 -1.73; O 156: 0.70 1.66 0.95; O 126: -2.10 0.71 -0.23; O 162: 1.80 -1.38 -0.06; In 11: -0.03 -2.18 0.63; In 4: -1.29 1.22 1.63; Ga 39: 0.73 2.25 -0.81; Ga 43: 2.09 -0.47 -1.65; O 115: 0.53 -0.78 -2.59; O 123: -0.59 1.92 -2.13; O 82: 2.16 1.41 -1.66; O 90: -0.54 -2.93 -1.24; O 99: -0.46 0.25 3.26; O 145: -1.75 -2.13 1.90; O 143: 0.98 -2.09 2.51; O 74: -2.57 -1.09 -2.33; In 1: 2.85 -1.69 1.74; In 31: -2.47 2.65 -1.20; O 88: -0.22 3.82 -0.36; In 8: 2.52 2.22 2.00; O 95: 3.49 0.30 1.93", "nuclei": [{"nucleus": "¹⁷O of atom 126", "is": "the most changed O within 4 Å", "neighbours_(and_how_many_O_each_metal_has)": "Zn at 2.00 Å (4 O), In at 2.09 Å (5 O), In at 2.20 Å (5 O), In at 2.45 Å (6 O)", "from_the_defect_Å": 2.23, "in_the_perfect_film": "In at 2.10 Å (6 O), In at 2.11 Å (6 O), In at 2.17 Å (6 O), Zn at 2.34 Å (5 O)", "moved_from_there_Å": 0.46, "in_the_perfect_film_in_r²SCAN": {"C_Q_MHz": 4.59, "η": 0.5}, "C_Q_MHz": {"r²SCAN": 2.98, "LAK": 2.83, "HSE06": 3.1}, "η": {"r²SCAN": 0.55, "LAK": 0.49, "HSE06": 0.61}}, {"nucleus": "⁶⁷Zn of atom 67", "is": "the most changed metal within 4 Å", "neighbours": "O at 1.91, 1.99, 2.00 and 2.03 Å; nearest metal Zn at 2.76 Å", "from_the_defect_Å": 2.0, "in_the_perfect_film": "O at 1.96, 1.97, 2.02, 2.03 and 2.34 Å; nearest metal Zn at 2.74 Å", "moved_from_there_Å": 0.09, "in_the_perfect_film_in_r²SCAN": {"C_Q_MHz": -14.0, "η": 0.66}, "C_Q_MHz": {"r²SCAN": 36.4, "LAK": 37.1, "HSE06": 36.8}, "η": {"r²SCAN": 0.39, "LAK": 0.39, "HSE06": 0.43}}], "other_atoms_within_4_Å": {"columns": "the atom (and its neighbours), its distance from the defect in Å, C_Q in MHz in the perfect film in r²SCAN, the same here in r²SCAN, LAK and HSE06, and η here in r²SCAN", "rows": ["O 156 (In2Ga, was In2Ga2) 2.04 3.64 5.07 4.73 5.28 0.20", "O 162 (In2Ga, was In2GaZn) 2.27 -2.66 5.18 4.77 5.47 0.26", "In 11 (5 O, was 6 O) 2.27 -206 362 359 384 0.36", "In 4 (5 O, was 6 O) 2.41 199 -138 -137 -147 0.95", "Ga 39 (4 O, was 5 O) 2.50 29.4 35.6 35.6 36.5 0.18", "Ga 43 (4 O) 2.70 15.8 -10.7 -10.8 -11.2 0.94", "O 115 (InGaZn) 2.75 4.09 4.85 4.60 4.99 0.05", "O 123 (In2GaZn) 2.93 2.76 2.91 2.81 2.94 0.55", "O 82 (InGa2Zn, was Ga2Zn) 3.07 4.67 4.71 4.51 4.85 0.86", "O 90 (In4) 3.23 3.30 3.56 3.38 3.70 0.35", "O 99 (In2Zn2) 3.31 3.66 3.74 3.46 3.93 0.43", "O 145 (In4) 3.35 -2.09 -2.87 -2.73 -3.03 0.42", "O 143 (In3Zn) 3.41 4.56 4.06 3.69 4.32 0.65", "O 74 (In2Zn2) 3.63 -2.87 2.93 -2.78 3.11 0.95", "In 1 (4 O, was 5 O) 3.74 -138 174 171 185 0.67", "In 31 (5 O, was 6 O) 3.82 324 268 266 280 0.29", "O 88 (Ga2Zn, was InGa2Zn) 3.84 2.24 -3.37 -3.26 3.46 0.98", "In 8 (5 O) 3.91 -175 -194 -193 -206 0.34", "O 95 (In2Ga) 4.00 6.43 6.45 6.03 6.71 0.50"]}, "run_times": ["r²SCAN ground state, with core levels and field gradients, in VASP, 2 runs (167 to 168 atoms): 508 to 645 s each on 16 vCPUs (Intel Xeon).", "LAK ground state, with core levels and field gradients, in VASP (167 atoms): 813 s on 16 vCPUs (AMD EPYC).", "HSE06 ground state, with core levels and field gradients, in VASP (167 atoms): 5,772 s on 16 vCPUs (AMD EPYC)."]}